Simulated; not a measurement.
{"formula": "Sr2MgWO6", "space_group": "I4/m", "property": "quasiparticle band gap", "method": {"name": "G₀W₀ from r²SCAN, without phonons or spin–orbit coupling, but for the values that name the coupling", "program": "dft", "known_error": "In our tests on 47 oxides of early transition metals, G₀W₀ from r²SCAN was nearly always too wide: by 0.3 eV on average against ten band gaps, and by 1.2 against 37 edges of absorption. With Ti, V or Cr that is probably partly because our basis is incomplete."}, "notes": ["For the gap with spin–orbit coupling, each band edge is moved as the coupling moves it in r²SCAN.", "Excitons absorb light below this gap: by some tens of meV in a covalent semiconductor, by up to several tenths of an eV in an oxide, and by 1 to 4 eV where molecular ions or separate groups, such as NO₂⁻ or VO₄³⁻, hold them.", "The DFT code gives the quasiparticle levels, and our own scripts extrapolate them in plane waves and k-points and interpolate them onto a denser mesh of k-points.", "Coordinates of k are in the reciprocal axes of the conventional cell."], "caution": "Some of these results are doubtful; see the notes after them.", "structure": {"cell": {"a": 5.57, "c": 7.971}, "sites": [["Sr", "4d", 0, 0.5, 0.25], ["Mg", "2a", 0, 0, 0], ["W", "2b", 0, 0, 0.5], ["O", "4e", 0, 0, 0.259], ["O", "8h", 0.2238, 0.2946, 0]], "relaxed_in": "r²SCAN", "starting_structure": "a calculated one from the Materials Project"}, "values": {"band_gap_eV": 5.07, "gap_type": "indirect, but nearly direct", "valence_top_at": "Γ", "conduction_bottom_at": "zone-boundary point k = (0.5, 0.5, 0)", "least_direct_gap_eV": 5.08, "least_direct_gap_at": "zone-boundary point k = (0.5, 0.5, 0)", "numerical_error_eV": 0.07, "quasiparticle_weight_at_valence_top": 0.76, "quasiparticle_weight_at_conduction_bottom": 0.8, "gap_between_the_same_states_in_r²SCAN_eV": 3.46, "gap_between_the_same_states_with_bare_exchange_eV": 13.5, "band_gap_with_spin_orbit_eV": 5.04, "least_direct_gap_with_spin_orbit_eV": 5.06}, "measured": ["Measured: optical gap 3.6 eV (at room temperature, from the onset of optical absorption).", "Measured: optical gap 3.6 eV (onset of absorption, approximate)."], "ground_state": {"method": "r²SCAN", "program": "dft", "energy_above_hull_meV_per_atom": 0, "band_gap_eV": 3.45, "band_gap_with_spin_orbit_eV": 3.43, "magnetic_order": "none"}, "notes_on_the_results": {"notes": ["Other k-points, in another valley or along a flat band, lie so near an edge in energy that whether the gap is direct is too close to tell. Taken at face value, the valence band is about as high at a point near k = (0.2, 0.2, 0) as at Γ.", "In r²SCAN the valence-band top is at a point near k = (0.17, 0.17, 0), where G₀W₀'s band is too near its own top to tell which is higher.", "On 64 k-points, with the screening and the empty bands cut off at 100 eV, G₀W₀'s gap is an unconverged 4.87 eV. Extrapolating the mesh, from 16 and 64 points, changes that by 0.00 eV. Extrapolating the basis, by runs with harder PAW files and cutoffs of up to 260 eV on a coarser mesh, and by a remainder that is fitted to higher cutoffs in small cells, changes it by +0.20 eV. The numerical error is about ±0.07 eV, mostly from the basis."]}, "run_times": {"this_property": ["G₀W₀@r²SCAN quasiparticle energies with their ground state, 6 runs (10 atoms): from 9 s (16 k-points, 321 bands, 100 eV screening cutoff) to 33 s (4×4×4 k-mesh, 321 bands, 100 eV screening cutoff) on 4 vCPUs (AMD EPYC), summing to 1.9 min.", "r²SCAN single point with band energies, 2 runs (10 atoms, 4×4×4 k-mesh): 7 s (bands at 7 k-points) and 7 s (bands at 1 k-point) on 4 vCPUs (AMD EPYC).", "r²SCAN+SOC single point with band energies (10 atoms, 4×4×4 k-mesh, with a search for the band edges over many further k-points): 8 s on 16 vCPUs (AMD EPYC).", "Together these used 10 vCPU-minutes."]}}